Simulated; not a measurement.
{"formula": "Ba3MnNb2O9", "space_group": "P-3m1", "property": "dielectric response", "method": {"name": "r²SCAN+U (U = 1.7 eV on Mn) finite displacements for the vibrations and the Born charges, by forces and Berry phases, and HSE06 perturbation theory for the electronic permittivity, at 0 K, in its magnetic order and averaged over that order's domains", "program": "dft", "known_error": "In our tests of this method on magnetic insulators in which HSE06 gave a value, most of them with a U, the electronic permittivity was typically 5% from the measured one (12 crystals, whose mean errors reached 10%), and the static one typically 7% (15, many measured at room temperature, whose mean errors reached 21%)."}, "notes": ["The indices and the reflectance, at normal incidence, hold well below the gap and above the vibrations, and the polarisability is by Clausius and Mossotti's relation. A single permittivity is a mean over directions, and the single index and the reflectance follow from the mean electronic permittivity. The principal indices are listed lowest first, and the birefringence is their spread.", "Tensors have x along a and y in the plane of a and b, and a Born tensor is that of the atom at its site's listed position, with a row for each direction of the field. An element's sites are numbered in the structure's order.", "The listed frequencies are harmonic, at Γ and transverse, with each degenerate set given once. Stability away from Γ wasn't calculated.", "The remaining notes are on the crystal's structure and ground state.", "In our tests on oxides of divalent Mn or Ni, the gap in r²SCAN with a U was mostly too narrow, by up to 1.8 eV.", "r²SCAN+U can choose the wrong magnetic order, or give one to a crystal that really has none."], "caution": "Some of these results are doubtful; see the notes after them.", "values": {"static_permittivity": 58.0, "electronic_permittivity": 4.49, "ionic_permittivity": 53.5, "refractive_index": 2.12, "principal_refractive_indices": [2.102, 2.127, 2.127], "birefringence": 0.025, "reflectance_below_the_gap": 0.129, "electronic_polarisability_Å3_per_formula_unit": 27.1, "static_permittivity_tensor": [[68.6, 0, 0], [0, 68.6, 0], [0, 0, 36.6]], "electronic_permittivity_tensor": [[4.52, 0, 0], [0, 4.52, 0], [0, 0, 4.42]], "born_charges_e": [{"site": "Ba1", "mean": 2.74, "tensor": [[3.01, 0, 0], [0, 3.01, 0], [0, 0, 2.2]]}, {"site": "Ba2", "mean": 2.79, "tensor": [[2.67, 0, 0], [0, 2.67, 0], [0, 0, 3.03]]}, {"site": "Mn", "mean": 3.02, "tensor": [[2.94, 0, 0], [0, 2.94, 0], [0, 0, 3.17]]}, {"site": "Nb", "mean": 6.88, "tensor": [[7.06, 0, 0], [0, 7.06, 0], [0, 0, 6.51]]}, {"site": "O1", "mean": -3.04, "tensor": [[-1.9, 0, 0], [0, -4.29, -1.73], [0, -1.52, -2.94]]}, {"site": "O2", "mean": -2.66, "tensor": [[-3.06, 0.64, -0.86], [0.64, -2.32, 0.49], [-0.86, 0.5, -2.61]]}], "infrared_active_frequencies_cm-1": [93, 104, 119, 126, 141, 158, 190, 220, 242, 296, 394, 415, 481, 537, 594, 786], "permittivity_that_each_adds": [1.38, 0.56, 28.4, 3.68, 1.73, 9.62, 3.77, 0.01, 1.42, 1.33, 0.0, 0.0, 0.34, 0.55, 0.62, 0.01], "other_optical_frequencies_cm-1": [95, 95, 128, 146, 150, 238, 260, 283, 361, 416, 553, 785], "highest_polar_longitudinal_frequency_cm-1": 791}, "measured": ["Measured: static permittivity 39 (perovskite, ceramic, 9.3 GHz).", "Measured: static permittivity 39 (perovskite, ceramic, at 9.3 GHz)."], "structure": {"cell": {"a": 5.831, "c": 7.169}, "sites": [["Ba", "1a", 0, 0, 0], ["Ba", "2d", "1/3", "2/3", 0.3339], ["Mn", "1b", 0, 0, 0.5], ["Nb", "2d", "1/3", "2/3", 0.8252], ["O", "3e", 0.5, 0, 0], ["O", "6i", 0.1739, 0.8261, 0.6791]], "relaxed_in": "r²SCAN+U (U = 1.7 eV on Mn)", "starting_structure": "a measured one from the Crystallography Open Database"}, "ground_state": {"method": "r²SCAN+U", "program": "dft", "energy_above_hull_meV_per_atom": 0, "magnetic_order": "antiferromagnetic"}, "notes_on_the_results": {"notes": ["Perturbation theory here doesn't take r²SCAN with spin, so the electronic permittivity is HSE06's, on the same structure. The field's k-mesh was a little too coarse. So HSE06's response is corrected by half of the change that PBEsol+U shows from that mesh to a converged one, since HSE06's electronic permittivity changed by about that share in our tests. Uncorrected, the mean electronic permittivity is 4.47.", "Of the 53.5 that the ions add to the mean permittivity, 28.4 comes from the vibration at 119 cm⁻¹ (kinetic energy 61% O and 37% Ba) and 9.62 from that at 158 cm⁻¹ (37% O, 27% Nb, 24% Mn and 12% Ba). The lowest vibration that adds 0.1 or more is at 93 cm⁻¹ (94% Ba), and adds 1.38. The polar vibrations' mean frequency, weighted by what each adds and taken over inverse squares, is 132 cm⁻¹.", "The lowest optical vibration's kinetic energy is 94% Ba, and the highest one's 100% O.", "The structure's symmetry forbids piezoelectricity.", "For comparison, the crystal was relaxed again and calculated wholly in PBEsol, with a U of 3.9 eV on Mn. Its volume there is 1.7% smaller. That gives a mean electronic permittivity of 5.19 and a static one of 64.6, with the lowest vibration at 87 cm⁻¹. That relaxation, and any run in PBEsol with phonons or Berry phases, count in this record's times, but not in its values."]}, "run_times": {"this_property": ["r²SCAN+U finite-difference Γ-point phonons with their ground state (30 atoms, 36 k-points, spin-polarised): 34 min on 16 vCPUs (AMD EPYC).", "r²SCAN+U single point with Berry-phase polarisation, 28 runs (30 atoms, 60 k-points, spin-polarised): 1.8 to 3.9 min each on 16 vCPUs (AMD EPYC), summing to 80 min.", "HSE06 single point (30 atoms, 12 k-points, spin-polarised): 45 s on 16 vCPUs (AMD EPYC).", "HSE06 DFPT permittivity and Born charges with their ground state (30 atoms, 12 k-points, spin-polarised): 25 min on 32 vCPUs (AMD EPYC).", "PBEsol+U single point (30 atoms, 24 k-points, spin-polarised): 26 s on 4 vCPUs (AMD EPYC).", "PBEsol+U single point, 2 runs (30 atoms, 90 k-points, spin-polarised): 17 to 20 s each on 16 vCPUs (AMD EPYC).", "PBEsol+U single point with band energies, 6 runs (30 atoms, 90 k-points, spin-polarised): from 16 s (bands at 10 k-points) to 40 s (bands at 73 k-points) on 16 vCPUs (AMD EPYC), summing to 2.6 min.", "PBEsol+U DFPT permittivity and Born charges with their ground state, 2 runs (30 atoms, spin-polarised): 1.8 min (12 k-points) and 7.8 min (36 k-points, 144-point k-mesh for the field's response in a reduced basis) on 16 vCPUs (AMD EPYC).", "PBEsol+U relaxation (30 atoms, 24 k-points, spin-polarised, 6 steps): 18 s on 16 vCPUs (AMD EPYC).", "PBEsol+U DFPT Γ-point phonons, permittivity and Born charges with their ground state (30 atoms, 36 k-points, 144-point k-mesh for the field's response in a reduced basis, spin-polarised): 66 min on 16 vCPUs (AMD EPYC).", "Together these used 65 vCPU-hours."]}}